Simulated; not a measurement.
{"formula": "CaAu2In2", "space_group": "P2_1/m", "property": "electric field gradients and quadrupole couplings", "method": {"name": "r²SCAN", "program": "dft", "known_error": "These runs use's own PAW data, which differ from the ground state's."}, "notes": ["The gradients are for atoms at rest. Vzz is the tensor's principal value of largest size. A coupling is the size of eQVzz/h, for the isotope's tabulated quadrupole moment Q (Stone, IAEA, INDC(NDS)-0833, 2021). A site's number counts its element's sites in the structure's order.", "Spin–orbit coupling is left out, which can move the gradients at and beside Au and In. In our tests it moved some heavy elements' by next to nothing, and Bi's in Bi₂Se₃ by over half.", "At Ca, In1 and In2, a coarser mesh of k-points may change the gradient by up to a quarter, or by 0.04 × 10²¹ V/m² where it is small."], "caution": "Some of these results are doubtful; see the notes after them.", "structure": {"cell": {"a": 5.343, "b": 4.814, "c": 9.418, "beta": 104.04}, "sites": [["Ca", "2e", 0.1864, 0.25, 0.2648], ["Au", "2e", 0.1159, 0.25, 0.8961], ["Au", "2e", 0.6736, 0.25, 0.5106], ["In", "2e", 0.2179, 0.25, 0.6232], ["In", "2e", 0.6458, 0.25, 0.9598]], "relaxed_in": "r²SCAN", "starting_structure": "a calculated one from the Alexandria database"}, "values": {"sites": {"Ca": {"Vzz_1e21_V_per_m2": 3.59, "asymmetry": 0.04, "isotope": "43Ca", "quadrupole_coupling_size_MHz": 3.54, "highest_NQR_line_MHz": 0.758}, "Au1": {"Vzz_1e21_V_per_m2": -11.2, "asymmetry": 0.87, "Vzz_axis": "towards a neighbouring In", "isotope": "197Au", "quadrupole_coupling_size_MHz": 148, "highest_NQR_line_MHz": 83.1}, "Au2": {"Vzz_1e21_V_per_m2": 24.8, "asymmetry": 0.22, "Vzz_axis": "at 59° to its shortest bond (to In)", "isotope": "197Au", "quadrupole_coupling_size_MHz": 327, "highest_NQR_line_MHz": 165}, "In1": {"Vzz_1e21_V_per_m2": -11.2, "asymmetry": 0.49, "isotope": "115In", "quadrupole_coupling_size_MHz": 209, "highest_NQR_line_MHz": 34.2}, "In2": {"Vzz_1e21_V_per_m2": 14.2, "asymmetry": 0.91, "isotope": "115In", "quadrupole_coupling_size_MHz": 265, "highest_NQR_line_MHz": 41.1}}}, "ground_state": {"method": "r²SCAN", "program": "dft", "energy_above_hull_meV_per_atom": 38, "magnetic_order": "none"}, "notes_on_the_results": {"notes": ["By Löwdin's projections in the DFT code, Au1's d orbitals hold 9.64 electrons, and dxy + dx²−y² − (dxz + dyz)/2 − dz² is +0.05, with z along the axis of Vzz; Au2's d orbitals hold 9.67 electrons, and dxy + dx²−y² − (dxz + dyz)/2 − dz² is −0.04, with z along the axis of Vzz. These counts move charge from anions to cations, so they compare only between sites with like neighbours, and to about 0.03 electron. A positive imbalance makes Vzz more positive, but uneven p orbitals, which aren't counted, often outweigh it.", "The gradient at Au1 and Au2 is less sure than the known error says. Those of linear gold(I) were 11 to 38% too small, and those of square-planar gold(III) up to 1.9 mm/s off, most of all where the measured one is near zero.", "Where the asymmetry is near 1, Vzz's sign and axis say little.", "The remaining notes are on the crystal's structure and ground state.", "Another structure of this formula, one built by analogy with a form of SrAu₂In₂, in space group Pnma, lies 28 meV per atom below the crystal."]}, "run_times": {"this_property": ["r²SCAN single point with electric field gradients (10 atoms, 1,680 k-points): 2.6 min on 16 vCPUs (Intel Xeon).", "r²SCAN single point with electric field gradients on a coarser k-mesh as a check (10 atoms, 858 k-points): 1.7 min on 4 vCPUs (Intel Xeon).", "r²SCAN single point (10 atoms, 400 k-points): 11 s on 16 vCPUs (AMD EPYC).", "Together these used 51 vCPU-minutes."]}}